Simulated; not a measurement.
{"formula": "Rb3NbS4", "space_group": "Pnma", "property": "effective masses", "method": {"name": "r²SCAN+rVV10 without spin–orbit coupling or phonons, as the bare bands' conductivity masses, averaged over each edge's carriers at 300 K", "program": "The DFT code and BoltzTraP2 26.3.1", "known_error": "We have no test on bands as narrow as its holes', whose masses depend strongly on the functional, and whose real carriers often hop as small polarons, while in our tests the electrons' masses of 12 semiconductors were 8% off HSE06's."}, "notes": ["A carrier's mass is the harmonic mean over directions.", "The distance to the next band is the least at one k-point, among the states within 0.1 eV of the edge.", "The remaining notes are on the crystal's structure and ground state.", "The gap in r²SCAN+rVV10 is typically 20 to 30% too narrow, by our tests."], "structure": {"cell": {"a": 9.56, "b": 10.964, "c": 9.611}, "sites": [["Rb", "4c", 0.1419, 0.25, 0.0853], ["Rb", "8d", 0.0509, 0.5419, 0.2904], ["Nb", "4c", 0.2181, 0.25, 0.5161], ["S", "4c", -0.0019, 0.25, 0.4225], ["S", "4c", 0.1997, 0.25, 0.752], ["S", "8d", 0.1669, 0.5779, 0.9499]], "relaxed_in": "r²SCAN+rVV10", "starting_structure": "a measured one from the Crystallography Open Database"}, "values": {"electron_mass_mₑ": 2.4, "electron_masses_by_direction_mₑ": {"along a": 1.7, "along c": 2.7, "along b": 3.6}, "electron_density_of_states_mass_mₑ": 2.6, "effective_density_of_conduction_states_at_300_K_per_cm3": 1.1e+20, "conduction_bottom_at": "Γ", "distance_to_the_next_conduction_band_eV": 0.02, "hole_mass_mₑ": 3.7, "hole_masses_by_direction_mₑ": {"along a": 2.9, "along b": 3.0, "along c": 7.8}, "hole_density_of_states_mass_mₑ": 3.3, "effective_density_of_valence_states_at_300_K_per_cm3": 1.5e+20, "valence_top_at": "Γ", "distance_to_the_next_valence_band_eV": 0.0}, "ground_state": {"method": "r²SCAN+rVV10", "program": "dft", "energy_above_hull_meV_per_atom": 0, "magnetic_order": "none"}, "run_times": {"this_property": ["r²SCAN+rVV10 single point with band energies, 6 runs (32 atoms, 3×3×3 k-mesh): from 19 s (bands at 16 k-points) to 1.8 min (bands at 320 k-points) on 16 vCPUs (AMD EPYC), summing to 6.5 min.", "BoltzTraP2, band interpolation and Boltzmann transport (32 atoms, 20 bands, 364 irreducible k-points): 10 s on 4 vCPUs (AMD EPYC).", "Together these used 1.8 vCPU-hours."]}}